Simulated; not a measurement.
{"formula": "Cu2Al2Te3Se", "space_group": "C2", "property": "band gap", "method": {"name": "HSE06, without phonons or spin–orbit coupling, but for the values that name the coupling", "program": "dft", "known_error": "In our tests on 80 compounds of Cu or Ag, HSE06 missed the measured gap by 0.35 eV on average, and was usually too narrow."}, "notes": ["The change that spin–orbit coupling makes to the gap is from HSE06 made self-consistent with it."], "structure": {"cell": {"a": 13.075, "b": 5.901, "c": 5.909, "beta": 116.36}, "sites": [["Cu", "4c", 0.1196, 0, 0.8573], ["Al", "4c", 0.1203, 0.4739, 0.3826], ["Te", "2a", 0, 0.7419, 0], ["Te", "4c", 0.2497, 0.7356, 0.7592], ["Se", "2b", 0, 0.2355, 0.5]], "relaxed_in": "r²SCAN+rVV10", "starting_structure": "a calculated one from the Open Quantum Materials Database"}, "values": {"band_gap_eV": 2.05, "gap_type": "direct", "valence_top_at": "Γ", "conduction_bottom_at": "Γ", "least_direct_gap_eV": 2.05, "band_gap_with_spin_orbit_eV": 1.89, "least_direct_gap_with_spin_orbit_eV": 1.89}, "ground_state": {"method": "r²SCAN+rVV10", "program": "dft", "energy_above_hull_meV_per_atom": 13, "band_gap_eV": 1.41, "band_gap_with_spin_orbit_eV": 1.31, "magnetic_order": "none"}, "run_times": {"this_property": ["HSE06 single point with band energies (8 atoms, 75 k-points, bands at 3 k-points): 1.8 min on 16 vCPUs (AMD EPYC).", "HSE06 single point (8 atoms, 16 k-points): 13 s on 16 vCPUs (AMD EPYC).", "HSE06+SOC single point (8 atoms, 16 k-points): 61 s on 16 vCPUs (AMD EPYC).", "Together these used 49 vCPU-minutes."]}}